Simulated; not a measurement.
{"formula": "Hf2MoO6", "space_group": "P-1", "property": "surface energy and band edges", "of": {"face": "(0 1 -1)", "termination": "O, with O at 0.30 Å and Hf2MoO2 at 1.22 Å beneath it as cut"}, "method": {"name": "r²SCAN+U (U = 2.7 eV on Mo) on a slab, with HSE06 for the band edges that are marked so", "program": "dft", "known_error": "Magnets with a gap are untested, and on ten faces of other crystals ionisation energies were on average 0.8 eV too low in r²SCAN and 0.4 eV off in HSE06, and up to 1.7 and 1.1 too low. No slab in those tests had a U."}, "notes": ["The slab was started in the crystal's magnetic order, and no other was tried at the face.", "The band edges are the crystal's own, and leave out the face's states in the gap.", "The moments are sizes, for each element's outermost atoms, however deep those lie. Each is within a sphere whose radius is about 0.4 of its atom's shortest bond, so a change in that bond at the face changes the value by that alone.", "The cut breaks 12.5 Hf–O (2.07 to 2.27 Å) bonds per nm², for the two new faces together.", "The slab is bare and stoichiometric. A learned potential (PET-OMat) chose its cut and starting positions, from which r²SCAN+U relaxed it, with its middle held. A reconstruction may have been missed.", "The values leave out spin–orbit coupling.", "The remaining notes are on the crystal's structure and ground state.", "The gap in r²SCAN+U may be too narrow, but a U on Mo or W can also open a gap in a crystal that is really a metal.", "r²SCAN+U can choose the wrong magnetic order, or give one to a crystal that really has none."], "caution": "Some of these results are doubtful; see the notes after them.", "values": {"surface_energy_J_per_m2": 0.95, "ionisation_energy_eV": 6.36, "electron_affinity_eV": 4.82, "ionisation_energy_hse06_eV": 6.38, "electron_affinity_hse06_eV": 4.55, "gap_at_face_eV": 0.72, "filled_surface_states_above_valence_top_eV": 0.82, "tensile_surface_stress_averaged_over_directions_N_per_m": 3.5, "outer_atoms_move_out_from_slab_middle_A": {"O": 0.13}, "moment_within_spheres_of_topmost_atoms_μB": {"Mo": 1.1}, "their_moment_within_spheres_in_the_crystal_μB": {"Mo": 1.15}}, "structure": {"cell": {"a": 3.314, "b": 4.043, "c": 7.915, "alpha": 75.58, "beta": 78.78, "gamma": 89.8}, "sites": [["Hf", "2i", 0.3222, 0.328, 0.3442], ["Mo", "1a", 0, 0, 0], ["O", "2i", 0.1175, 0.7941, 0.7888], ["O", "2i", 0.266, 0.7556, 0.4641], ["O", "2i", 0.4236, 0.7302, 0.1182]], "relaxed_in": "r²SCAN+U (U = 2.7 eV on Mo)", "starting_structure": "a calculated one from the Alexandria database", "slab": {"atoms": 54, "thickness_A": 18.9, "surface_cell": {"a": 3.31, "b": 9.74, "gamma": 99.2}}}, "ground_state": {"method": "r²SCAN+U", "program": "dft", "energy_above_hull_meV_per_atom": 76, "magnetic_order": "ferromagnetic", "kind_of_order_is_decided_in_this_method": false}, "notes_on_the_results": {"notes": ["In HSE06 the crystal and the slab may have their open shells in different states, so its band edges are less sure.", "In the slab's middle, the orbitals that have a U started from the crystal's own filling. Near its faces they went on from a thinner slab's, which had started from that too. The free atoms were slightly shaken. Some or all of the outer Mo ions ended in another filling than the crystal's. The outer ions' other fillings weren't searched, and one may lie lower.", "The remaining notes are on the crystal's structure and ground state.", "The magnetic order is undecided, since the lowest states are too close to rank with confidence.", "The gap depends on the order: in r²SCAN+U and on the same k-points, another state, with opposed spins and no net moment, has a gap that is 0.16 eV wider.", "A U works against bonds between atoms of Mo or W, and favours moments in their place. In this crystal, atoms of Mo or W have moments, and their polyhedra share edges or faces. Not all such neighbours really bond. But if these do, their moments, their couplings and the gap may be false, and a form with shorter bonds may be more stable. An oxide may also seem much more stable than it is: of 36 with such moments, the U lowered the energy above the hull in 28, and by over 100 meV per atom in 11."]}, "run_times": {"this_property": ["The learned potential PET-OMat, first guess at the structure, which DFT may not use (9 atoms): 8 s on 4 vCPUs (AMD EPYC).", "The learned potential PET-OMat, screening and relaxations of candidate slabs, 3 runs (at most 96 atoms): from 71 s (1 face) to 2.7 min (13 faces) on 16 vCPUs, summing to 5.7 min.", "r²SCAN+U relaxation in a fixed cell, 11 runs (spin-polarised): from 17 s (9 atoms, 147 k-points, 6 steps) to 4.3 min (54 atoms, 21 k-points, cell with vacuum, 6 steps) on 16 vCPUs (AMD EPYC), summing to 16 min.", "r²SCAN+U single point, 3 runs (9 atoms, spin-polarised): from 11 s (147 k-points) to 13 s (168 k-points) on 4 vCPUs (AMD EPYC), summing to 37 s.", "r²SCAN+U single point, 11 runs (spin-polarised): from 13 s (9 atoms, 324 k-points) to 2.0 min (54 atoms, 27 k-points, cell with vacuum) on 16 vCPUs (AMD EPYC), summing to 9.3 min.", "r²SCAN+U single point with band energies, 3 runs (spin-polarised, cell with vacuum): from 2.7 min (45 atoms, 36 k-points, bands at 38 k-points) to 3.2 min (54 atoms, 21 k-points, bands at 29 k-points) on 16 vCPUs (AMD EPYC), summing to 9.1 min.", "r²SCAN+U single point with band energies (9 atoms, 96 k-points, bands at 1 k-point, spin-polarised): 9 s on 4 vCPUs (AMD EPYC).", "HSE06 single point with band energies, 2 runs (9 atoms, 96 k-points, bands at 3 k-points, spin-polarised): 34 to 35 s each on 16 vCPUs (AMD EPYC).", "PBEsol+U single point, 2 runs (9 atoms, 32 k-points, spin-polarised): 6 s each on 4 vCPUs (AMD EPYC).", "PBEsol+U search for the lowest filling of the orbitals (9 atoms, 32 k-points, spin-polarised, light settings): 17 s on 4 vCPUs (AMD EPYC).", "HSE06 single point, 3 runs (spin-polarised, cell with vacuum): from 30 min (27 atoms, 15 k-points) to 52 min (36 atoms, 10 k-points) on 16 vCPUs (AMD EPYC), summing to 1.9 h.", "Together these used 42 vCPU-hours.", "These runs were for 3 cuts of its faces together."]}}